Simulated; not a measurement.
{"formula": "CdPaPuO6", "space_group": "P4_2nm", "property": "magnetic ground state among collinear orders", "method": {"name": "r²SCAN+U (U = 1 eV on Pu)", "program": "dft", "known_error": "Our tests don't give its error for the magnetic order of a compound of Np or Pu, and it can choose the wrong order, or give one to a crystal that really has none."}, "notes": ["The moments are spins alone, and a site's is that within a sphere whose radius is about 0.4 of its atom's shortest bond.", "A label such as O1 counts that element's sites, in the structure's order.", "The values with spin–orbit coupling rest on a further run, with no atom moved and the spins started along c. All the others leave it out. A small change in an actinide's spin doesn't show that the coupling matters little.", "Few compounds of Pa have been made, so a missing competing phase is likelier than usual.", "The moments on plutonium are the spins alone, without the orbital moment, which opposes the spin and is usually as large or larger. The real moments on plutonium, and their order, may be quite different, or they may vanish."], "caution": "Some of these results are doubtful; see the notes after them.", "structure": {"cell": {"a": 5.069, "c": 10.418}, "sites": [["Cd", "2a", 0, 0, 0], ["Pa", "2a", 0, 0, 0.3323], ["Pu", "2a", 0, 0, 0.6677], ["O", "4c", 0.1804, 0.1804, 0.5023], ["O", "4c", 0.1988, 0.1988, 0.8232], ["O", "4c", 0.2032, 0.2032, 0.1752]], "relaxed_in": "r²SCAN+U (U = 1 eV on Pu)", "starting_structure": "a calculated one from the Alexandria database"}, "values": {"magnetic_order": "ferromagnetic", "kind_of_order_is_decided_in_this_method": true, "net_moment_μB_per_formula_unit": 3.0, "magnetisation_T": 0.26, "site_moments_μB": {"Pu": 2.78, "O1": -0.03, "O2": -0.03, "O3": -0.04}, "with_spin_orbit": {"sizes_of_spin_moments_μB": {"Pu": 2.6}, "net_spin_moment_μB_per_formula_unit": 2.85}, "without_it_on_the_same_k_points": {"sizes_of_spin_moments_μB": {"Pu": 2.78}, "net_spin_moment_μB_per_formula_unit": 3.0}, "list_of_orders": [{"order": "parallel spins", "energy_meV_per_magnetic_atom": 0}, {"order": "spins opposed in none of the Pu–Pu pairs at 5.07 Å and half at 6.32 Å", "energy_meV_per_magnetic_atom": 0.9}, {"order": "spins opposed in 1/4 of the Pu–Pu pairs at 5.07 Å and 1/4 at 6.32 Å", "energy_meV_per_magnetic_atom": 1.3}, {"order": "spins opposed in none of the Pu–Pu pairs at 5.07 Å and all at 6.32 Å", "energy_meV_per_magnetic_atom": 1.8}, {"order": "spins opposed in all of the Pu–Pu pairs at 5.07 Å and half at 6.32 Å", "energy_meV_per_magnetic_atom": 2.0}]}, "ground_state": {"method": "r²SCAN+U", "program": "dft", "energy_above_hull_meV_per_atom": 86}, "notes_on_the_results": {"notes": ["By their coarse meshes of k-points, the list's energies can be several meV off.", "This is the lowest state found from nine collinear starts. The list's distances and energies, per Pu, are from rougher runs with fewer k-points, on the structure relaxed from parallel spins. With the full k-points, and relaxed only where that promised a gain, the best other state of short period (spins opposed in none of the pairs at 5.07 Å and all at 6.32 Å) lies 1.8 meV per Pu higher. An order that turns over less often, as with two layers up and two down, or unevenly, as with one spin in four, lies closer to parallel spins, at +0.9 meV per Pu with the full k-points, but isn't counted as the best other state. At least one more order whose period is longer than the shortest in its direction lies closer too, and isn't counted either. The list leaves out further states, from +2.7 up.", "The electrons with a U may settle in several states, and this is the lowest that a search found in this cell. A run that starts from free atoms' orbitals, with high parallel spins, ends instead in another insulating state. That lies 39 meV per atom above the lowest state that a search of the orbitals finds, with both on a starting guess that a learned potential had relaxed and DFT hadn't."]}}